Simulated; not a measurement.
{"molecule": "WO3", "what": "The cross section and rate for the ionisation of tungsten trioxide by electrons, with its polarisability, in the gas", "formula": "O3W", "about": "Each species is calculated as one molecule in vacuum, in its lowest form found. Molecules are chosen to fill series, and some have never been made.", "series": ["The ions of MO3, in the gas", "The ions of WOₙ, in the gas", "The ions of WO₃₋ₙSₙ, in the gas"], "method": {"structure": "The lowest form found of the neutral, a singlet, from starts that the learned potential OrbMol-v2 proposed. It was relaxed in ωB97X-D3(BJ), in PySCF.", "cross_section": "The binary-encounter-Bethe (BEB) model of Kim and Rudd (Phys. Rev. A 50, 3954), a formula with no fitted constant, on the binding and kinetic energies of Hartree–Fock orbitals from PySCF 2.15.1. Those are in def2-TZVP. The level with the largest share (99%) of the orbital that ωB97X-D3(BJ)'s ion lacks is moved to ωB97M-V's vertical ionisation energy, as is any that lies above that, and the others keep Hartree–Fock's energies, which are often too deep. The rates depend strongly on those levels, so they're rougher than the peak. It's the total over all the ions that a collision gives, but leaves out excitation followed by autoionisation. Orbitals of like energies are listed together. Atoms beyond Ne have that basis uncontracted, and SBKJC core potentials, after Huo and Kim (Chem. Phys. Lett. 319, 576). Ionisation from those cores is left out.", "on_G₀W₀'s_levels": "The same sum, on ωB97X-D3(BJ)'s orbitals in that basis, with their binding energies from PySCF's G₀W₀ (density-fitted, by analytic continuation), and with no level moved. Each estimates a band of the photoelectron spectrum, without spin–orbit coupling, though beyond about 20 eV a real band often breaks up into satellites. Levels that DFT puts deeper than 40 eV only keep DFT's energies, and are marked so. A level's make-up is Löwdin's, in the free atoms' orbitals.", "dipole_and_polarisability": "ωB97M-V without its VV10 term, in PySCF, with all electrons in x2c-TZVPPall and diffuse functions. The polarisability is the electronic part alone, from the dipole in small static fields."}, "checks_against_measurements": ["On 1 measured peak cross section of a transition metal's compound, BEB on Hartree–Fock's levels is off by 0.30 Å² (2.0%), but that is too few to judge. BEB on G₀W₀'s levels is off by 9.7%.", "The rates, and the cross sections away from the peak, aren't checked.", "On 23 measured first photoelectron bands of transition metals' compounds (mostly closed shells), G₀W₀ is off by a mean of 0.25 eV (2.6%) and at most 0.7 eV, which passes the limit of 5% that was set beforehand. Their deeper levels aren't checked.", "On 16 measured polarisabilities (of hydrides, halides, three metallocenes and OsO4), ωB97M-V is off by a mean of 0.31 Å³ (3.6%), which passes the limit of 6% that was set beforehand, as do its trends. It had no case like this one, so this counts as unchecked."], "doubts": ["Some of these results are doubtful; see the notes after them."], "vertical_ionisation_energy_eV": {"ωB97M-V": 11.42, "PBE0-D3(BJ)": 11.25, "r²SCAN-D4": 11.06, "B2GP-PLYP-D3(BJ)": 11.77, "CCSD(T)": 11.4}, "Hartree–Fock_orbitals_[binding_eV,kinetic_eV,electrons]": [[13.1, 60.7, 6, "moved to the ionisation energy"], [13.4, 56.5, 2], [15.6, 55.3, 4], [16.0, 58.0, 2], [16.9, 55.9, 4], [33.9, 82.2, 4], [34.7, 79.0, 2], [58.1, 49.6, 6], [98.1, 36.7, 2], [560.3, 794.6, 6]], "BEB_cross_section_Å²": {"12 eV": 0.108, "15 eV": 0.772, "20 eV": 2.42, "30 eV": 5.0, "50 eV": 7.37, "70 eV": 8.19, "100 eV": 8.39, "200 eV": 7.22, "500 eV": 4.54, "1000 eV": 2.83}, "its_peak": {"eV": 92, "Å²": 8.4}, "BEB_rate_coefficient_for_Maxwellian_electrons_m³_per_s": {"kT = 2 eV": {"value": 1.1e-16, "with_the_methods'_highest_and_lowest_ionisation_energies": [9.2e-17, 1.3e-16]}, "kT = 3 eV": {"value": 1.1e-15, "with_the_methods'_highest_and_lowest_ionisation_energies": [9.8e-16, 1.3e-15]}, "kT = 5 eV": {"value": 8.4e-15, "with_the_methods'_highest_and_lowest_ionisation_energies": [7.8e-15, 9.1e-15]}, "kT = 10 eV": {"value": 4.9e-14, "with_the_methods'_highest_and_lowest_ionisation_energies": [4.7e-14, 5.2e-14]}}, "on_G₀W₀'s_levels": {"G₀W₀_levels_[binding_eV,kinetic_eV,electrons,make-up]": [[11.4, 65.8, 2, "99% O 2p"], [11.6, 63.5, 4, "97% O 2p"], [12.3, 61.4, 2, "89% O 2p"], [14.0, 56.7, 6, "64% O 2p, 30% W 5d"], [14.7, 54.0, 4, "62% O 2p, 32% W 5d"], [28.3, 83.7, 4, "82% O 2s"], [28.9, 80.0, 2, "80% O 2s"], [51.9, 49.5, 6, "95% W 5p", "DFT's"], [87.4, 37.1, 2, "97% W 5s", "DFT's"], [523.5, 793.9, 6, "100% O 1s", "DFT's"]], "BEB_cross_section_Å²": {"12 eV": 0.078, "15 eV": 0.923, "20 eV": 2.99, "30 eV": 5.78, "50 eV": 8.37, "70 eV": 9.24, "100 eV": 9.41, "200 eV": 8.03, "500 eV": 5.01, "1000 eV": 3.12}, "its_peak": {"eV": 90, "Å²": 9.43}, "BEB_rate_coefficient_for_Maxwellian_electrons_m³_per_s": {"kT = 2 eV": 1.3e-16, "kT = 3 eV": 1.3e-15, "kT = 5 eV": 1e-14, "kT = 10 eV": 5.8e-14}, "agreement": "Its first level, at 11.36 eV, is 1% below ωB97M-V's vertical ionisation energy without its spin–orbit shift. Its peak is 12% above that on Hartree–Fock's levels, and its rate at kT = 3 eV is 19% above theirs."}, "in_ωB97M-V": {"dipole_moment_D": 5.59, "mean_polarisability_Å³": 6.61}, "atoms_in_ωB97X-D3(BJ)_Å": "W 0.000 0.000 0.000; O 1.267 -0.899 -0.724; O 0.488 1.638 0.133; O -0.296 -0.621 1.570", "notes_on_the_results": {"doubts": ["In the reference determinant of B2GP-PLYP-D3(BJ), WO3⁺ at the neutral's structure is a mixture of spins (⟨S²⟩ is 0.99, against 0.75 for a pure doublet), which makes B2GP-PLYP-D3(BJ) less sure."]}, "run_times": ["ωB97X-D3(BJ) relaxations of a neutral species, with its vibrations, and its single points in four functionals and with spin–orbit coupling, and its ions at that structure, its Hartree–Fock orbitals and its dipole in small fields, in PySCF (4 atoms): 434 s on 4 vCPUs (AMD EPYC).", "ωB97X-D3(BJ) single points of a neutral and its cation, with the neutral's Hartree–Fock orbitals and G0W0 levels, in PySCF (4 atoms): 17 s on 4 vCPUs (AMD EPYC)."]}